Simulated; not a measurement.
{"series": "The ions of Ru(CO)ₙ(PH3), in the gas", "what_changes": "the number of CO ligands, n", "about": "These values are gathered from the members' own records, and the series may have further members that aren't given here. A pair of members is compared in the methods that have both. The methods disagree on it if two put it in opposite orders, each by more than any stated margin, and it's otherwise too close to tell if one is within that margin. Signs are counted likewise. A percentage is null where the mean size is within the margin. Agreement between methods doesn't show that they're right.", "quantities": [{"quantity": "the vertical ionisation energy, in eV", "methods_and_checks": ["Single points in PySCF, in a triple-zeta basis with diffuse functions (quadruple zeta for CCSD(T)), on ωB97X-D3(BJ) structures, with a shared spin–orbit shift and, unless the value is vertical, zero-point energy. A member may never have been made. The check that follows covers only the members that are marked as within it. On 24 measured vertical ionisation energies of transition metals' compounds (d⁰ and d¹⁰ halides and oxides, metallocenes and two carbonyls), ωB97M-V is off by a mean of 0.22 eV (2.3%), which passes the limit of 5% that was set beforehand, as do its trends."], "agreement": {"margin": 0.05, "all methods": {"on_each_pair's_order": {"agree": 8, "disagree": 1, "too_close_to_tell": 1}}, "PBE0-D3(BJ) against ωB97M-V": {"on_each_pair's_order": {"agree": 10, "disagree": 0}, "mean_difference": 0.036, "mean_absolute_difference_as_percent_of_the_mean_size": 1.6}, "r²SCAN-D4 against ωB97M-V": {"on_each_pair's_order": {"agree": 10, "disagree": 0}, "mean_difference": 0.122, "mean_absolute_difference_as_percent_of_the_mean_size": 2.8}, "B2GP-PLYP-D3(BJ) against ωB97M-V": {"on_each_pair's_order": {"agree": 8, "disagree": 1, "too_close_to_tell": 1}, "mean_difference": 0.274, "mean_absolute_difference_as_percent_of_the_mean_size": 4.1}, "CCSD(T) against ωB97M-V": {"on_each_pair's_order": {"agree": 5, "disagree": 1}, "mean_difference": 0.133, "mean_absolute_difference_as_percent_of_the_mean_size": 2.0}}}, {"quantity": "the adiabatic ionisation energy, in eV", "methods_and_checks": ["Single points in PySCF, in a triple-zeta basis with diffuse functions (quadruple zeta for CCSD(T)), on ωB97X-D3(BJ) structures, with a shared spin–orbit shift and, unless the value is vertical, zero-point energy. A member may never have been made. Each ion has the lowest form that any start reached. Other isomers weren't searched for, and may lie lower. The check that follows covers only the members that are marked as within it. On 23 measured adiabatic ionisation energies of transition metals' compounds (small oxides, carbonyls, Cp compounds and three monofluorides), ωB97M-V is off by a mean of 0.22 eV (2.9%), which passes the limit of 5% that was set beforehand, as do its trends."], "agreement": {"margin": 0.05, "all methods": {"on_each_pair's_order": {"agree": 8, "disagree": 0, "too_close_to_tell": 2}}, "PBE0-D3(BJ) against ωB97M-V": {"on_each_pair's_order": {"agree": 10, "disagree": 0}, "mean_difference": 0.116, "mean_absolute_difference_as_percent_of_the_mean_size": 2.4}, "r²SCAN-D4 against ωB97M-V": {"on_each_pair's_order": {"agree": 10, "disagree": 0}, "mean_difference": 0.23, "mean_absolute_difference_as_percent_of_the_mean_size": 3.9}, "B2GP-PLYP-D3(BJ) against ωB97M-V": {"on_each_pair's_order": {"agree": 9, "disagree": 0, "too_close_to_tell": 1}, "mean_difference": 0.354, "mean_absolute_difference_as_percent_of_the_mean_size": 5.4}, "CCSD(T) against ωB97M-V": {"on_each_pair's_order": {"agree": 5, "disagree": 0, "too_close_to_tell": 1}, "mean_difference": 0.217, "mean_absolute_difference_as_percent_of_the_mean_size": 3.4}}}, {"quantity": "the adiabatic electron affinity, in eV"}, {"quantity": "the peak of the total cross section for ionisation by electrons, in Å²", "methods_and_checks": ["The binary-encounter-Bethe (BEB) model, on PySCF's Hartree–Fock orbitals with its threshold moved to DFT's ionisation energy, or on G₀W₀'s levels from ωB97X-D3(BJ). Both have core potentials beyond Ne. On 1 measured peak cross section of a transition metal's compound, BEB on Hartree–Fock's levels is off by 0.30 Å² (2.0%), but that is too few to judge."], "agreement": {"BEB on G₀W₀'s levels against BEB on Hartree–Fock's levels": {"on_each_pair's_order": {"agree": 10, "disagree": 0}, "mean_difference": 3.16, "mean_absolute_difference_as_percent_of_the_mean_size": 20.4}}}, {"quantity": "the mean static electronic polarisability, in Å³", "methods_and_checks": ["ωB97M-V without its VV10 term, in PySCF, with all electrons in x2c-TZVPPall and diffuse functions. The polarisability is the electronic part alone, from the dipole in small static fields. The check that follows covers only the members that are marked as within it. On 16 measured polarisabilities (of hydrides, halides, three metallocenes and OsO4), ωB97M-V is off by a mean of 0.31 Å³ (3.6%), which passes the limit of 6% that was set beforehand, as do its trends."]}]}